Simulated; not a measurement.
{"material": "amorphous SiO₂/largely crystalline HfO₂ with an oxide layer of 75% B and 25% Sn", "family": "dipole layers between amorphous silica and largely crystalline hafnia", "design": {"dopant": "Sn", "codopant": "B", "share": 75}, "added_cations_1e14_per_cm2": {"B": 5.44, "Sn": 1.81}, "method": "Learned potentials made this structure. NEP89 quenched the two films, and PET-MAD relaxed them, and then, with every mass set to 25 u, melted the middle of the stack at 5000 K, held it at 3200 K for 4.5 ps, cooled it to 1400 K in 9 ps and then to 100 K, and relaxed it. r²SCAN at 500 eV (PAW, Γ point, dipole correction) then relaxed it for up to 12 steps, towards 0.12 eV/Å. Atoms tagged 0 stayed where the potentials put them, and those tagged 2 moved as one body. The undoped stacks' and crystalline oxides' values were calculated beforehand in the DFT code, with the same PAW files. A threshold shift is the vacuum step of a blank, which is the same stack with a layer of HfO₂, less this stack's.", "check_against_measurements": "This method missed its check: for six elements, differences between mean shifts were 0.32 V off, where 0.25 was allowed and predicting no change gives 0.44. That supports a large change's direction, and not its size. The other quantities are unchecked. No measured shift was compared for B. No measured shift was compared for Sn.", "limits": "There is no silicon channel, gate metal or fixed charge, and the layer was put at the interface by hand. The potentials have no explicit long-range electrostatics. PET-MAD's energies favour large dipoles more than r²SCAN's do, so it probably exaggerates differences between layers. The slab's free faces can set its gap. The melt's height is fixed by an assumed volume for each oxide, which the added thickness mostly repeats.", "note": "This is one small glass. Its step scatters from glass to glass by 0.6 to 1.2 V, depending on the layer, so only the mean of many is a prediction. A state's shares are as the DFT code divides it among the atoms, and another division would give other shares.", "zero_of_the_shifts": "The blank only adds HfO₂ to HfO₂, which should shift nothing, yet its vacuum step lies 0.26 ± 0.05 V from that of the stack with no layer, for an unknown cause. So the zero of these shifts is unsure by about that much, and those from the blank were mostly more negative than the measured ones. This layer's mean shift is negative from the blank and positive from the stack with no layer, so the calculation doesn't show which way it moves a threshold.", "threshold_shift_of_all_cells_V": {"mean": -0.013, "standard_error": 0.08, "cells": 111, "mean_from_the_stack_with_no_layer": 0.24}, "r2SCAN": {"vacuum_step_hafnia_less_silica_eV": -0.187, "slab_gap_eV": 2.243, "highest_filled_state_shares": {"O": 0.95, "Si": 0.0, "Hf": 0.05, "B": 0.0, "Sn": 0.0}, "lowest_empty_state_shares": {"O": 0.53, "Si": 0.05, "Hf": 0.01, "B": 0.03, "Sn": 0.38}, "threshold_shift_V": -0.547, "largest_force_left_eV_per_angstrom": 0.092, "dopants": {"B": {"effective_coordination_number": 2.87, "oxygen_bond_angstrom": 1.369, "share_of_its_oxygens_on_Si": 0.24, "share_of_its_oxygens_on_Hf": 0.59}, "Sn": {"effective_coordination_number": 4.39, "oxygen_bond_angstrom": 2.026, "share_of_its_oxygens_on_Si": 0.44, "share_of_its_oxygens_on_Hf": 0.22}}, "Si_O_Si_bridges": 43, "oxygens_on_one_Si": 10, "O_O_bonds": 0}, "structure_from_the_learned_potentials": {"cell_angstrom": [10.5, 10.5, 29.0], "elements": "O O Si O O O O O O O Si O O O Si Si O O Si Si O O Si Si O O Si O Si Si O Si Si Si Si Si O Si Si O Si O Si O O O O O Si O O O O O O Si O O O O O O O Si O O Si O O O O O O Hf Hf Hf O O O Hf O O O O O Hf O O O Hf Hf Hf O O O Hf O O O O O Hf O O O O O O O Hf O O O O Hf O Hf O O Hf Hf O O O Hf O O O O O Hf O Hf Hf Hf Hf O Hf O O O Hf O Hf O O B O B B Sn O O O O O O O O Sn O O B B B", "tags": "101000101101001011110110100000111000111111111010111100001000001000010111221122212111221111121222212112122121221211111212211122222221111211122221111111111111111111111", "positions_angstrom": [[8.314, 8.726, 10.087], [10.096, 2.97, 6.168], [0.367, 0.034, 11.209], [10.276, 7.886, 8.291], [8.275, 9.634, 7.648], [0.673, 5.413, 7.41], [8.338, 4.935, 10.423], [6.567, 9.819, 5.503], [0.426, 5.945, 9.702], [10.358, 1.588, 11.132], [7.968, 6.648, 6.517], [6.867, 5.702, 13.104], [10.433, 0.871, 7.712], [6.603, 4.826, 8.509], [5.34, 6.272, 13.161], [10.237, 1.318, 6.158], [3.29, 0.46, 16.395], [9.668, 2.667, 13.486], [6.461, 1.688, 11.276], [4.127, 4.664, 11.288], [8.426, 7.992, 5.661], [3.419, 0.699, 13.894], [4.361, 0.353, 15.199], [3.906, 7.888, 8.067], [3.42, 5.884, 10.516], [9.047, 0.356, 5.533], [1.273, 0.52, 8.543], [5.052, 3.951, 6.687], [8.095, 9.594, 6.035], [8.754, 8.41, 8.6], [7.056, 2.588, 10.033], [3.588, 7.425, 11.017], [3.647, 2.046, 10.103], [2.573, 0.771, 6.004], [4.541, 2.48, 7.138], [5.128, 10.182, 6.168], [2.151, 7.756, 11.714], [0.231, 2.77, 12.158], [8.126, 9.432, 11.523], [7.595, 8.356, 12.607], [6.946, 4.215, 9.933], [4.858, 7.407, 12.076], [1.946, 1.014, 13.392], [3.264, 3.374, 10.94], [4.254, 5.019, 12.902], [2.347, 10.496, 7.439], [4.851, 1.364, 10.998], [4.578, 6.407, 7.918], [9.894, 4.685, 9.941], [0.039, 4.11, 11.334], [5.681, 4.595, 10.867], [9.346, 5.664, 16.987], [7.896, 7.128, 8.086], [5.435, 1.147, 6.85], [3.135, 2.264, 6.342], [9.962, 4.317, 7.13], [7.188, 0.244, 11.382], [4.354, 2.448, 8.745], [2.32, 7.533, 7.828], [6.473, 6.124, 6.16], [8.878, 5.3, 6.407], [1.109, 0.936, 5.323], [3.948, 8.308, 9.675], [0.96, 6.769, 8.303], [9.624, 3.639, 8.577], [4.681, 8.892, 7.053], [5.628, 5.337, 7.31], [2.222, 1.427, 9.58], [3.78, 10.468, 5.244], [9.639, 9.826, 11.968], [4.355, 2.22, 18.189], [0.663, 10.015, 9.7], [5.725, 5.672, 21.745], [6.98, 2.17, 23.327], [5.802, 2.12, 19.625], [3.296, 0.359, 18.339], [8.448, 5.674, 21.932], [5.726, 2.171, 21.745], [5.688, 0.422, 23.702], [3.056, 7.379, 18.472], [5.686, 7.427, 23.701], [1.051, 6.974, 18.902], [7.153, 9.058, 17.449], [7.096, 3.3, 15.484], [0.433, 3.923, 23.693], [9.565, 7.423, 22.22], [2.911, 4.231, 16.092], [9.315, 7.377, 19.947], [10.035, 0.343, 20.103], [3.056, 5.941, 15.14], [8.686, 10.032, 16.514], [6.982, 9.169, 23.327], [5.253, 6.6, 17.735], [3.201, 2.173, 21.941], [5.729, 9.168, 21.743], [9.563, 3.923, 22.219], [0.434, 0.422, 23.694], [9.664, 3.9, 20.109], [8.45, 9.172, 21.933], [7.26, 3.01, 18.577], [7.408, 6.699, 15.883], [4.312, 7.425, 22.231], [4.574, 9.108, 18.024], [8.13, 7.421, 23.75], [2.875, 3.923, 23.753], [4.372, 7.404, 20.118], [5.687, 3.925, 23.702], [5.469, 1.568, 15.189], [8.128, 3.923, 23.745], [1.725, 9.172, 23.327], [2.16, 9.289, 19.034], [0.433, 7.422, 23.694], [7.155, 1.37, 16.863], [9.077, 8.689, 15.149], [5.564, 5.796, 19.556], [1.874, 1.758, 18.779], [0.028, 2.201, 19.436], [0.476, 5.667, 21.737], [7.011, 0.462, 19.57], [1.726, 5.67, 23.325], [6.982, 5.673, 23.326], [0.864, 4.016, 18.288], [4.492, 0.368, 20.063], [2.833, 7.262, 16.496], [9.564, 0.424, 22.221], [3.198, 9.175, 21.941], [2.874, 0.423, 23.756], [3.199, 5.674, 21.939], [0.473, 2.171, 21.739], [8.13, 0.421, 23.748], [4.314, 0.424, 22.232], [8.963, 5.446, 14.615], [10.098, 5.481, 18.83], [0.248, 8.996, 19.453], [5.968, 9.353, 19.544], [4.315, 3.925, 22.23], [5.017, 3.943, 20.141], [5.822, 7.962, 16.417], [3.371, 5.34, 18.8], [0.475, 9.168, 21.739], [8.446, 2.172, 21.933], [1.727, 2.172, 23.325], [2.873, 7.423, 23.754], [2.827, 3.659, 17.962], [10.093, 9.478, 17.709], [1.83, 6.475, 13.72], [8.51, 5.93, 15.98], [6.776, 2.58, 12.613], [7.926, 2.119, 17.823], [8.01, 6.924, 19.704], [8.884, 7.374, 13.731], [6.906, 7.613, 20.016], [10.446, 7.271, 12.516], [1.694, 2.536, 12.813], [1.676, 10.488, 12.156], [9.235, 1.783, 17.894], [8.902, 1.009, 15.055], [4.927, 6.673, 14.688], [0.668, 0.91, 14.417], [7.688, 3.931, 13.744], [7.809, 5.704, 19.176], [5.141, 9.447, 15.209], [9.909, 1.472, 14.371], [1.301, 7.154, 12.663], [6.556, 2.068, 15.803]]}, "structure_after_r2SCAN": {"cell_angstrom": [10.5, 10.5, 29.0], "elements": "O O Si O O O O O O O Si O O O Si Si O O Si Si O O Si Si O O Si O Si Si O Si Si Si Si Si O Si Si O Si O Si O O O O O Si O O O O O O Si O O O O O O O Si O O Si O O O O O O Hf Hf Hf O O O Hf O O O O O Hf O O O Hf Hf Hf O O O Hf O O O O O Hf O O O O O O O Hf O O O O Hf O Hf O O Hf Hf O O O Hf O O O O O Hf O Hf Hf Hf Hf O Hf O O O Hf O Hf O O B O B B Sn O O O O O O O O Sn O O B B B", "tags": "101000101101001011110110100000111000111111111010111100001000001000010111221122212111221111121222212112122121221211111212211122222221111211122221111111111111111111111", "positions_angstrom": [[8.287, 8.707, 10.08], [10.096, 2.97, 6.168], [0.297, 0.058, 11.187], [10.276, 7.886, 8.291], [8.275, 9.634, 7.648], [0.673, 5.413, 7.41], [8.317, 4.898, 10.426], [6.567, 9.819, 5.503], [0.397, 5.966, 9.692], [10.333, 1.625, 11.074], [7.968, 6.648, 6.517], [6.874, 5.652, 13.022], [10.433, 0.871, 7.712], [6.603, 4.826, 8.509], [5.379, 6.267, 13.103], [10.237, 1.318, 6.158], [3.23, 0.448, 16.251], [9.67, 2.75, 13.418], [6.43, 1.677, 11.257], [4.091, 4.682, 11.267], [8.426, 7.992, 5.661], [3.394, 0.714, 13.772], [4.327, 0.391, 15.079], [3.906, 7.888, 8.067], [3.38, 5.909, 10.509], [9.047, 0.356, 5.533], [1.273, 0.52, 8.543], [5.052, 3.951, 6.687], [8.095, 9.594, 6.035], [8.754, 8.41, 8.6], [7.02, 2.567, 9.998], [3.569, 7.447, 11.015], [3.624, 2.065, 10.096], [2.573, 0.771, 6.004], [4.541, 2.48, 7.138], [5.128, 10.182, 6.168], [2.145, 7.799, 11.72], [0.228, 2.802, 12.098], [8.059, 9.423, 11.507], [7.561, 8.346, 12.599], [6.92, 4.194, 9.93], [4.87, 7.4, 12.028], [1.901, 1.042, 13.361], [3.219, 3.406, 10.893], [4.248, 5.033, 12.88], [2.347, 10.496, 7.439], [4.81, 1.392, 11.007], [4.578, 6.407, 7.918], [9.874, 4.7, 9.927], [0.057, 4.148, 11.295], [5.637, 4.578, 10.832], [9.295, 5.658, 16.903], [7.896, 7.128, 8.086], [5.435, 1.147, 6.85], [3.135, 2.264, 6.342], [9.962, 4.317, 7.13], [7.087, 0.202, 11.337], [4.354, 2.448, 8.745], [2.32, 7.533, 7.828], [6.473, 6.124, 6.16], [8.878, 5.3, 6.407], [1.109, 0.936, 5.323], [3.938, 8.322, 9.664], [0.96, 6.769, 8.303], [9.624, 3.639, 8.577], [4.681, 8.892, 7.053], [5.628, 5.337, 7.31], [2.209, 1.438, 9.564], [3.78, 10.468, 5.244], [9.548, 9.891, 11.932], [4.314, 2.2, 18.028], [0.65, 10.02, 9.694], [5.649, 5.665, 21.596], [6.904, 2.163, 23.177], [5.725, 2.118, 19.496], [3.238, 0.353, 18.193], [8.372, 5.667, 21.782], [5.649, 2.164, 21.595], [5.612, 0.414, 23.552], [2.996, 7.389, 18.325], [5.61, 7.42, 23.551], [1.022, 6.968, 18.782], [7.148, 9.11, 17.309], [6.971, 3.401, 15.391], [0.357, 3.916, 23.543], [9.488, 7.415, 22.07], [2.907, 4.19, 15.968], [9.267, 7.375, 19.802], [9.982, 0.342, 19.968], [3.11, 5.897, 15.028], [8.667, 10.188, 16.48], [6.906, 9.162, 23.177], [5.353, 6.602, 17.569], [3.124, 2.166, 21.791], [5.652, 9.16, 21.593], [9.486, 3.915, 22.069], [0.358, 0.415, 23.544], [9.606, 3.874, 19.963], [8.374, 9.164, 21.783], [7.206, 3.039, 18.508], [7.586, 6.864, 15.605], [4.236, 7.418, 22.081], [4.553, 9.101, 17.857], [8.053, 7.413, 23.6], [2.798, 3.915, 23.603], [4.33, 7.409, 19.948], [5.61, 3.918, 23.552], [5.385, 1.642, 15.081], [8.051, 3.915, 23.595], [1.648, 9.164, 23.177], [2.118, 9.286, 18.891], [0.356, 7.415, 23.544], [7.055, 1.453, 16.759], [9.119, 8.967, 15.029], [5.515, 5.781, 19.396], [1.827, 1.75, 18.626], [-0.004, 2.184, 19.325], [0.4, 5.659, 21.587], [6.937, 0.463, 19.438], [1.65, 5.663, 23.176], [6.905, 5.665, 23.176], [0.851, 4.029, 18.19], [4.421, 0.362, 19.911], [2.86, 7.253, 16.345], [9.487, 0.416, 22.071], [3.121, 9.168, 21.791], [2.797, 0.416, 23.606], [3.122, 5.667, 21.79], [0.396, 2.163, 21.589], [8.053, 0.414, 23.598], [4.238, 0.416, 22.082], [9.016, 5.396, 14.52], [10.065, 5.468, 18.748], [0.212, 8.99, 19.34], [5.909, 9.344, 19.427], [4.238, 3.918, 22.08], [4.891, 3.931, 19.982], [5.814, 8.036, 16.298], [3.38, 5.371, 18.602], [0.398, 9.16, 21.589], [8.37, 2.164, 21.783], [1.65, 2.165, 23.175], [2.796, 7.415, 23.604], [2.807, 3.656, 17.842], [10.076, 9.518, 17.612], [1.841, 6.412, 13.65], [8.565, 5.921, 15.83], [6.818, 2.564, 12.569], [7.848, 2.161, 17.725], [7.962, 6.911, 19.567], [8.856, 7.482, 13.811], [6.867, 7.615, 19.869], [10.443, 7.384, 12.606], [1.685, 2.551, 12.741], [1.574, 10.493, 12.165], [9.146, 1.76, 17.783], [8.862, 1.199, 15.02], [4.994, 6.688, 14.625], [0.65, 1.026, 14.423], [7.732, 3.925, 13.681], [7.769, 5.681, 19.069], [5.136, 9.503, 15.064], [9.898, 1.594, 14.345], [1.292, 7.187, 12.674], [6.456, 2.159, 15.708]]}, "run_times": ["melt and quench of 2 cells with the learned potential PET-MAD, 64 runs (165 atoms): 3,891 to 7,274 s each on 4 vCPUs (AMD EPYC).", "r²SCAN relaxation, 127 runs (165 atoms): 132 to 909 s each on 16 vCPUs (AMD EPYC, Intel Xeon).", "HSE06 single point, 4 runs (165 atoms): 714 to 772 s each on 16 vCPUs (Intel Xeon)."]}